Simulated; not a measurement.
{"formula": "DyAuIn", "space_group": "P-62m", "property": "optical response and colour of a metal", "method": {"name": "r²SCAN", "program": "our DFT code", "known_error": "In our tests on 21 metals, its reflectance near 633 nm missed the measured one by 4 percentage points in the median, but by 19 to 28 in copper, TiN and AuAl₂, and in an earlier test by 38 in VN."}, "notes": ["The spectrum is that of independent particles, without local fields or spin–orbit coupling. The free electrons' damping isn't calculated, but taken as 0.1 eV. The transitions between bands are smeared by 0.1 eV, and their lifetimes, which would smooth peaks and dips, are left out.", "A reflectance is a flat surface's at normal incidence, and the colour is that of its mirror reflection in daylight. They and ε are means over polarisations. The film is free-standing and has that mean ε, and the sunlight is AM1.5G. The sphere is far smaller than the wavelength, and a value for a range is a mean over photon energy. The dip is the lowest clear local minimum from 390 to 750 nm, and its place is only rough.", "r²SCAN puts the filled d bands of Au too high, so any transitions from them begin too low, in a true metal by some tenths of an eV. The 4f electrons of Dy are held in the core, so every transition from or to them is missing.", "The lowest plasmon is taken as the first energy at which ε₁ rises through zero with an ε₂ under 2, or under 5 if that zero is sharp. The strongest peak of energy loss can lie far higher. Over 8 eV ε₁ often grazes zero, so the plasmon can be many eV wide, and another zero could have counted. Its energy hasn't been tested against measurement.", "The remaining notes are on the crystal's structure and ground state.", "Dy is calculated as trivalent, with its 4f electrons held in the core, so their moment and levels are left out. Its PAW file is pslibrary's, regenerated with an added f projector that was set by agreement with VASP.", "The ground state's values with spin–orbit coupling are our DFT code's without it, plus the changes that VASP finds in r²SCAN, since our DFT code can't add it with our PAW files that hold 4f electrons in the core."], "caution": "The crystal's structure or ground state is in some doubt; see the notes after the results.", "values": {"unscreened_plasma_energy_of_free_electrons_eV": 3.4, "least_unscreened_plasma_energy_over_polarisations_eV": 1.71, "polarisation_of_plasmon_and_onset": "along c", "lowest_plasmon_eV": 12.6, "interband_onset_eV": null, "reflectance_percent": {"450 nm": 48, "550 nm": 59, "633 nm": 55, "650 nm": 56}, "permittivity_at_633_nm": {"ε1": 1.8, "ε2": 21}, "dip_in_reflectance": {"wavelength_nm": 490, "reflectance_percent": 45}, "interband_ε2": {"0.5 eV": 11, "0.75 eV": 9.5, "1 eV": 32, "1.25 eV": 44, "1.5 eV": 37, "2 eV": 21, "3 eV": 17, "5 eV": 5.6}, "colour_CIELAB": {"L*": 79, "a*": 0, "b*": 8, "C*": 8}, "sunlight_absorbed_by_an_opaque_piece_percent": 42, "daylight_through_a_10_nm_film_percent": 23, "width_of_hyperbolic_range_eV": 0.32, "absorption_of_a_small_sphere_in_water_um2_per_um3": {"400 to 700 nm": 15, "700 to 1350 nm": 3.6}, "mean_interband_ε2_from_800_to_2500_nm": 27}, "structure": {"cell": {"a": 7.738, "c": 3.919}, "sites": [["Dy", "3f", 0.4034, 0, 0], ["Au", "1a", 0, 0, 0], ["Au", "2d", "1/3", "2/3", 0.5], ["In", "3g", 0.7378, 0, 0.5]], "relaxed_in": "r²SCAN", "starting_structure": "a measured one from the Crystallography Open Database"}, "ground_state": {"method": "r²SCAN", "program": "our DFT code", "energy_above_hull_meV_per_atom": 0, "magnetic_order_without_4f_moments": "none"}, "notes_on_the_results": {"notes": ["The free electrons' plasma energy is 3.40 eV (1.7 across c and 5.4 along c). The plasmon is given for light polarised along c, where the crystal conducts best. That polarisation's ε₁ first rises through zero at 0.86 eV, but with an ε₂ of 13 that is too damped to count as a plasmon. The lowest zero that is sharp, or has little loss, is the plasmon at 12.60 eV.", "Up to 8 eV, the mean ε₂ of the transitions between bands has local peaks of 44 at 1.3 eV and 19 at 3.1 eV. For light polarised along c, the ε₂ of the transitions between bands is already over 1 at 0.3 eV, the lowest energy that is looked at, so no onset is given. A clear window, in which it stays under 1 just above the plasmon, is looked for only where the plasmon lies under 5 eV.", "At 633 nm, by axis, ε is 5.8 + 24i across c and −6.4 + 15i along c. Depending on the polarisation, it reflects 53% across c and 59% along c, a contrast of 6 points.", "Between 0.5 and 5 eV, a small sphere of it in water absorbs with its most prominent peak at 2.40 eV, where its cross-section for each volume is 20 μm² per μm³ and ε is −0.29 + 8.1i for the polarisation that absorbs most. By 5 eV that cross-section has risen further, to 90. The sphere's plasmon needs ε₁ near −3.5 and a small ε₂.", "From 0.48 eV to 0.80 eV the crystal is hyperbolic: ε₁ is negative for one polarisation and positive for another, and in both larger in size than ε₂. The loss matters least at 0.68 eV, where ε is 33 + 12i across c and −35 + 12i along c. Its lower end is set by the positive ε₁, and just beyond it ε is 17 + 19i across c. Its upper end is set by the negative ε₁, and just beyond it ε is −9.4 + 10i along c.", "The remaining notes are on the crystal's structure and ground state.", "Learned potentials relaxed some other structures of this formula and put them higher, and DFT didn't calculate them, so one may still be lower."]}, "run_times": {"this_property": ["Our DFT code, r²SCAN single point with independent-particle optics (9 atoms, 396 k-points, 73 empty bands): 45 min on 4 vCPUs (AMD EPYC)."]}}